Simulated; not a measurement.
{"formula": "BiScNbO6", "space_group": "P4_2nm", "property": "band gap", "method": {"name": "HSE06, without phonons or spin–orbit coupling, but for the values that name the coupling", "program": "dft", "known_error": "In our tests HSE06 closed several narrow gaps, of up to 0.3 eV, and an optical one of 0.75 eV. A zero can also be false where the real crystal has a lower symmetry."}, "notes": ["The calculation keeps the crystal's symmetry, so it could miss a gap that needs orbitals or charges to order, or atoms to pair."], "caution": "The crystal's structure or ground state is in some doubt; see the notes after the results.", "values": {"band_gap_eV": 0.0, "band_gap_with_spin_orbit_eV": 0.0}, "structure": {"cell": {"a": 4.864, "c": 9.818}, "sites": [["Bi", "2a", 0, 0, 0], ["Sc", "2a", 0, 0, 0.3297], ["Nb", "2a", 0, 0, 0.6667], ["O", "4c", 0.1814, 0.1814, 0.5021], ["O", "4c", 0.1958, 0.1958, 0.8109], ["O", "4c", 0.2086, 0.2086, 0.1696]], "relaxed_in": "r²SCAN", "starting_structure": "a calculated one from the Alexandria database"}, "ground_state": {"method": "r²SCAN", "program": "dft", "energy_above_hull_meV_per_atom": 92, "band_gap_eV": 0.0, "band_gap_with_spin_orbit_eV": 0.0, "magnetic_order": "none"}, "notes_on_the_results": {"notes": ["When HSE06 is made self-consistent with spin–orbit coupling, there is still no gap.", "The remaining notes are on the crystal's structure and ground state.", "By the formula's charges, its Bi has a partly filled s shell, so in the real crystal those ions may split into two valences and open a gap. In our tests BaBiO₃, SrBiO₃ and BiO₂ were metals with one Bi site, but had gaps in lower forms with two."]}, "run_times": {"this_property": ["HSE06 single point with band energies (18 atoms, 64 k-points, bands at 1 k-point): 37 s on 16 vCPUs (AMD EPYC).", "HSE06 single point (18 atoms, 64 k-points): 32 s on 16 vCPUs (AMD EPYC).", "r²SCAN+SOC single point with band energies (18 atoms, 128 k-points, with a search for the band edges over many further k-points): 26 s on 16 vCPUs (AMD EPYC).", "HSE06+SOC single point with band energies (18 atoms, 64 k-points, bands at 1 k-point): 3.0 min on 32 vCPUs (AMD EPYC).", "Together these used 2.0 vCPU-hours."]}}